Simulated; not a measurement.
{"formula": "Ba4N2HCl", "space_group": "R-3m", "property": "refractive index and optical absorption", "method": {"name": "r²SCAN+rVV10 by independent particles, moved to HSE06's gap, without excitons, local fields, phonons or spin–orbit coupling", "program": "dft", "known_error": "In our tests on 54 crystals with direct gaps over 1.2 eV, it missed the refractive index measured below the gap by 3% on average, while Abbe numbers were about a quarter too high, and absorption near the edge was often only half the measured."}, "notes": ["The onsets share the error of HSE06's gap. In our tests on 150 semiconductors to which it gave 1 to 4 eV, HSE06 missed the measured gap by 0.3 eV on average, and was up to about 1 eV too narrow in ionic ones.", "Coordinates of k are in the reciprocal axes of the conventional cell.", "The remaining notes are on the crystal's structure and ground state.", "The gap in r²SCAN+rVV10 is typically 20 to 30% too narrow, by our tests."], "caution": "Some of these results are doubtful; see the notes after them.", "structure": {"cell": {"a": 4.031, "c": 43.288}, "sites": [["Ba", "6c", 0, 0, 0.1126], ["Ba", "6c", 0, 0, 0.3773], ["N", "6c", 0, 0, 0.2548], ["H", "3a", 0, 0, 0], ["Cl", "3b", 0, 0, 0.5]], "relaxed_in": "r²SCAN+rVV10", "starting_structure": "a calculated one, made by putting other elements into a structure from the Materials Project or the Crystallography Open Database and relaxing it with the learned potential PET-OMat"}, "values": {"refractive_index_at_long_wavelengths": 2.28, "electronic_permittivity": 5.19, "refractive_index_at_589_nm": 2.54, "refractive_index_at_589_nm_by_polarisation": {"across c": 2.53, "along c": 2.55}, "birefringence_at_long_wavelengths": 0.009, "birefringence_at_589_nm": 0.021, "abbe_number": null, "onset_of_direct_absorption_at_1_per_μm_eV": 2.3, "onset_above_band_gap_eV": 0.37, "onset_of_direct_absorption_at_10_per_μm_eV": 2.83, "direct_absorption_at_589_nm_per_μm": 0.36, "efficiency_of_an_ideal_solar_cell_0.5_μm_thick_by_direct_absorption_percent": 15.3}, "ground_state": {"method": "r²SCAN+rVV10", "program": "dft", "energy_above_hull_meV_per_atom": 11, "magnetic_order": "none"}, "notes_on_the_results": {"notes": ["Every transition is moved up by 0.70 eV, which makes the least direct gap 1.99 eV, as in HSE06. The band gap in HSE06 is 1.94 eV, and without phonons nothing is absorbed between the two.", "The transition across r²SCAN+rVV10's least direct gap, at a point near k = (0, 0.47, 0.55), is forbidden or nearly so: its Kane energy 2|p|²/m is under 0.01 eV. No transition at that point up to 3.0 eV higher has a mean Kane energy of 1 eV.", "Direct absorption that is under 1 per μm, but can still matter in a thick piece, begins at the least direct gap of 1.99 eV.", "Some polarisation reaches 1 per μm at 2.20 eV, and at 2.32 eV all of them do, a spread of 0.12 eV. By axis, it is first reached at 2.32 eV across c and 2.20 eV along c.", "Up to 9 eV, the mean ε₂, smoothed by 0.1 eV, has 5 peaks, of which the lowest in energy and the most prominent are 5.6 at 3.4 eV, 5.2 at 5.0 eV, 4.6 at 7.4 eV and 3.8 at 8.4 eV.", "Light of 589 nm lies above the direct gap, so the index there is the real part of a complex one, which we haven't tested and which can change fast with the wavelength. The mean index rises by 0.2611 from 656 to 486 nm, for an Abbe number of 5.9, which doesn't count, since the crystal absorbs at or near those wavelengths.", "Sunlight (AM1.5G) offers 16.1 mA/cm² above the band gap of 1.94 eV, of which a film 500 nm thick on a mirror, with no reflection at its front, absorbs 10.2 by direct transitions. With only the radiative loss of a perfect absorber with that gap, a film's efficiency would be 15.3%."]}, "run_times": {"this_property": ["HSE06 single point with band energies (8 atoms, 100 k-points, bands at 2 k-points): 25 s on 16 vCPUs (Intel Xeon).", "r²SCAN+rVV10 single point with independent-particle optics (8 atoms, 100 k-points, 87 bands, k·p interpolation between the k-points): 31 s on 4 vCPUs (Intel Xeon).", "r²SCAN+rVV10 single point with independent-particle optics (8 atoms, 100 k-points, 1 k-point for the optics, 33 empty bands): 22 s on 4 vCPUs (Intel Xeon).", "Together these used 10 vCPU-minutes."]}}